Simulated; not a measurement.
{"material": "amorphous SiO₂/largely crystalline HfO₂ with an oxide layer of 75% Dy and 25% Sn", "family": "dipole layers between amorphous silica and largely crystalline hafnia", "design": {"dopant": "Dy", "codopant": "Sn", "share": 25}, "added_cations_1e14_per_cm2": {"Dy": 5.44, "Sn": 1.81}, "method": "Learned potentials made this structure. NEP89 quenched the two films, and PET-MAD relaxed them, and then, with every mass set to 25 u, melted the middle of the stack at 5000 K, held it at 3200 K for 4.5 ps, cooled it to 1400 K in 9 ps and then to 100 K, and relaxed it. r²SCAN in our DFT code at 500 eV (PAW, Γ point, dipole correction) then relaxed it for up to 12 steps, towards 0.12 eV/Å. Atoms tagged 0 stayed where the potentials put them, and those tagged 2 moved as one body. The undoped stacks' and crystalline oxides' values were calculated beforehand in our DFT code, with the same PAW files. A threshold shift is the vacuum step of a blank, which is the same stack with a layer of HfO₂, less this stack's. The learned potential is poor for open 4f shells, so it melted Y in place of Dy, and only the DFT relaxation tells the two apart. There Dy is trivalent, with its 4f electrons held in the core, so their levels are left out of the gap.", "check_against_measurements": "This method missed its check: for six elements, differences between mean shifts were 0.32 V off, where 0.25 was allowed and predicting no change gives 0.44. That supports a large change's direction, and not its size. The other quantities are unchecked. Measured with Dy alone, in other stacks: about −0.25 V from a 1 nm cap, of which an unknown share reached the interface (Van Elshocht et al., Journal of Vacuum Science and Technology B 27, 209, 2009). No measured shift was compared for Sn.", "limits": "There is no silicon channel, gate metal or fixed charge, and the layer was put at the interface by hand. The potentials have no explicit long-range electrostatics. PET-MAD's energies favour large dipoles more than r²SCAN's do, so it probably exaggerates differences between layers. The slab's free faces can set its gap. The melt's height is fixed by an assumed volume for each oxide, which the added thickness mostly repeats.", "note": "This is one small glass. Its step scatters from glass to glass by 0.6 to 1.2 V, depending on the layer, so only the mean of many is a prediction. A state's shares are as our DFT code divides it among the atoms, and another division would give other shares.", "caution": "Some of these results are doubtful; see the notes after them.", "zero_of_the_shifts": "The blank only adds HfO₂ to HfO₂, which should shift nothing, yet its vacuum step lies 0.26 ± 0.05 V from that of the stack with no layer, for an unknown cause. So the zero of these shifts is unsure by about that much, and those from the blank were mostly more negative than the measured ones. This layer's mean shift is negative from the blank and positive from the stack with no layer, so the calculation doesn't show which way it moves a threshold.", "threshold_shift_of_all_cells_V": {"mean": -0.245, "standard_error": 0.073, "cells": 123, "mean_from_the_stack_with_no_layer": 0.01}, "r2SCAN": {"vacuum_step_hafnia_less_silica_eV": -1.62, "slab_gap_eV": 3.392, "highest_filled_state_shares": {"O": 0.96, "Si": 0.0, "Hf": 0.01, "Dy": 0.02, "Sn": 0.01}, "lowest_empty_state_shares": {"O": 0.56, "Si": 0.07, "Hf": 0.03, "Dy": 0.04, "Sn": 0.31}, "threshold_shift_V": 0.39, "largest_force_left_eV_per_angstrom": 0.07, "dopants": {"Dy": {"effective_coordination_number": 5.43, "oxygen_bond_angstrom": 2.271, "share_of_its_oxygens_on_Si": 0.41, "share_of_its_oxygens_on_Hf": 0.52}, "Sn": {"effective_coordination_number": 4.87, "oxygen_bond_angstrom": 2.051, "share_of_its_oxygens_on_Si": 0.3, "share_of_its_oxygens_on_Hf": 0.4}}, "Si_O_Si_bridges": 43, "oxygens_on_one_Si": 10, "O_O_bonds": 0}, "structure_from_the_learned_potentials": {"cell_angstrom": [10.5, 10.5, 29.0], "elements": "O Si O O Si Si O O O O O Si O Si O Si O O Si O O O O Si Si O Si O Si O Si O O O Si Si O O Si O O O Si O Si O Si Si Si O O O Si Si O O O Si O O O O O O O Si O O O O O O O O O Hf Hf O O O O O O O O Hf O O O O O O O Hf O O O O O O Hf Hf O O O O Hf O Hf Hf O O O Hf Hf O O O O Hf O O O Hf O Hf O O O Hf Hf Hf O Hf O Hf O Hf Hf Hf Hf O O Hf Dy Sn Dy O O O O O O O O Dy O O Dy Sn O Dy O Dy O", "tags": "100000110010011000101101101111001010101110010001001100001110001000001010212211122222122112221212211112211111122111121221112122222222221111221111111111111111111111111", "positions_angstrom": [[8.553, 9.32, 9.534], [5.124, 1.172, 6.13], [5.323, 3.706, 8.468], [8.865, 1.651, 5.833], [7.66, 2.62, 6.352], [10.136, 1.412, 6.803], [7.088, 10.417, 11.361], [4.289, 0.181, 10.427], [8.237, 4.099, 6.1], [4.528, 6.225, 8.474], [1.74, 9.911, 10.264], [8.641, 9.618, 7.96], [7.549, 8.554, 5.108], [1.309, 2.517, 12.167], [4.689, 4.953, 12.175], [0.167, 6.698, 8.494], [8.772, 8.165, 7.258], [3.753, 8.69, 8.935], [3.093, 10.084, 9.366], [9.89, 0.076, 7.682], [0.535, 2.655, 10.696], [5.246, 1.443, 12.604], [0.75, 8.021, 7.698], [8.391, 4.39, 11.322], [1.06, 10.027, 11.735], [2.434, 0.303, 7.994], [0.367, 6.059, 11.485], [0.829, 2.961, 13.67], [3.229, 4.624, 11.449], [3.31, 4.404, 9.862], [5.025, 7.752, 8.519], [9.002, 6.321, 5.29], [6.119, 1.966, 10.2], [10.246, 2.674, 7.832], [8.622, 10.426, 10.712], [6.013, 2.256, 8.665], [9.911, 10.063, 11.667], [3.163, 4.462, 7.071], [9.829, 2.628, 9.518], [1.99, 5.726, 11.658], [10.468, 7.053, 12.647], [3.552, 1.296, 5.75], [1.809, 5.321, 6.769], [1.79, 9.056, 12.777], [9.44, 5.14, 6.318], [1.423, 5.681, 8.322], [2.34, 0.419, 6.384], [0.962, 4.025, 14.93], [8.935, 7.883, 5.65], [7.305, 10.165, 7.236], [1.6, 0.937, 12.404], [8.854, 3.897, 9.834], [4.047, 4.688, 8.463], [1.264, 8.144, 6.149], [5.156, 1.198, 7.768], [0.493, 4.634, 6.048], [5.958, 7.821, 9.837], [5.658, 0.776, 11.175], [8.984, 1.314, 9.962], [9.471, 5.82, 7.796], [0.996, 1.225, 5.978], [10.416, 8.448, 5.245], [7.585, 3.206, 12.095], [2.024, 6.709, 5.902], [6.22, 2.295, 5.64], [6.49, 9.203, 6.187], [7.465, 2.416, 7.956], [5.609, 8.139, 7.043], [10.464, 6.778, 10.086], [2.268, 9.375, 5.862], [2.76, 3.209, 12.04], [5.518, 10.246, 5.453], [4.32, 5.049, 23.842], [6.43, 4.241, 17.546], [6.805, 10.298, 22.074], [8.28, 3.298, 23.461], [9.816, 6.706, 19.835], [5.47, 8.729, 20.227], [2.265, 0.275, 19.121], [1.555, 3.295, 22.075], [4.322, 8.547, 23.838], [6.802, 3.299, 22.078], [9.527, 3.306, 21.874], [4.323, 1.548, 23.839], [7.193, 4.385, 14.516], [5.69, 5.049, 22.368], [4.28, 10.3, 21.881], [9.785, 3.656, 17.911], [0.445, 4.917, 20.122], [1.555, 6.795, 22.077], [1.88, 1.543, 23.889], [9.575, 1.55, 23.827], [5.645, 7.213, 18.281], [0.441, 5.045, 22.36], [10.231, 7.318, 15.106], [7.134, 8.549, 23.889], [1.879, 5.042, 23.89], [8.37, 5.191, 19.855], [3.257, 8.466, 18.737], [4.454, 2.689, 17.702], [9.185, 3.246, 19.779], [0.444, 8.544, 22.358], [4.276, 6.8, 21.883], [5.512, 5.121, 20.011], [7.18, 8.65, 16.606], [4.781, 2.93, 14.896], [5.241, 1.328, 16.327], [8.478, 10.182, 18.876], [7.106, 5.886, 18.419], [0.445, 1.544, 22.357], [7.135, 1.547, 23.888], [7.14, 2.029, 16.207], [9.923, 4.758, 11.937], [6.806, 9.158, 18.51], [10.377, 10.307, 19.417], [1.88, 8.546, 23.889], [0.257, 8.499, 20.243], [6.804, 6.798, 22.079], [1.557, 10.295, 22.072], [8.076, 3.805, 16.239], [4.541, 8.296, 13.35], [5.151, 1.482, 20.277], [9.573, 5.05, 23.834], [5.581, 3.171, 19.259], [9.575, 8.546, 23.829], [8.281, 6.796, 23.462], [4.275, 3.303, 21.883], [9.528, 6.799, 21.873], [7.133, 5.048, 23.892], [3.025, 3.294, 23.467], [8.281, 10.296, 23.459], [5.692, 1.547, 22.367], [9.531, 10.298, 21.873], [3.027, 10.294, 23.465], [8.274, 7.602, 18.923], [1.082, 4.764, 18.117], [10.491, 1.665, 20.163], [4.157, 6.845, 19.502], [3.027, 6.794, 23.467], [5.693, 8.548, 22.367], [4.084, 10.334, 19.783], [8.194, 5.907, 16.733], [0.256, 6.526, 18.006], [2.361, 9.712, 17.238], [8.809, 6.111, 13.894], [5.94, 3.326, 13.277], [3.985, 4.608, 16.201], [5.281, 10.456, 18.061], [1.65, 3.716, 16.437], [7.447, 2.551, 19.378], [3.038, 5.458, 18.421], [4.852, 6.46, 15.686], [7.159, 7.515, 13.766], [3.156, 0.671, 16.131], [9.883, 4.371, 15.179], [9.359, 7.986, 16.806], [2.518, 8.686, 15.538], [2.067, 5.171, 14.558], [1.654, 7.288, 14.098], [5.769, 8.113, 15.071], [5.356, 10.123, 15.167], [3.416, 10.158, 14.03], [7.623, 5.765, 11.642], [5.903, 7.13, 11.875], [0.369, 9.657, 17.522]]}, "structure_after_r2SCAN": {"cell_angstrom": [10.5, 10.5, 29.0], "elements": "O Si O O Si Si O O O O O Si O Si O Si O O Si O O O O Si Si O Si O Si O Si O O O Si Si O O Si O O O Si O Si O Si Si Si O O O Si Si O O O Si O O O O O O O Si O O O O O O O O O Hf Hf O O O O O O O O Hf O O O O O O O Hf O O O O O O Hf Hf O O O O Hf O Hf Hf O O O Hf Hf O O O O Hf O O O Hf O Hf O O O Hf Hf Hf O Hf O Hf O Hf Hf Hf Hf O O Hf Dy Sn Dy O O O O O O O O Dy O O Dy Sn O Dy O Dy O", "tags": "100000110010011000101101101111001010101110010001001100001110001000001010212211122222122112221212211112211111122111121221112122222222221111221111111111111111111111111", "positions_angstrom": [[8.5, 9.355, 9.53], [5.124, 1.172, 6.13], [5.323, 3.706, 8.468], [8.865, 1.651, 5.833], [7.66, 2.62, 6.352], [10.136, 1.412, 6.803], [6.995, 10.44, 11.359], [4.181, 0.194, 10.45], [8.237, 4.099, 6.1], [4.528, 6.225, 8.474], [1.638, 9.911, 10.17], [8.641, 9.618, 7.96], [7.549, 8.554, 5.108], [1.172, 2.577, 12.092], [4.567, 5.03, 12.055], [0.167, 6.698, 8.494], [8.772, 8.165, 7.258], [3.753, 8.69, 8.935], [3.045, 10.066, 9.353], [9.89, 0.076, 7.682], [0.446, 2.716, 10.618], [5.119, 1.543, 12.535], [0.75, 8.021, 7.698], [8.305, 4.473, 11.248], [0.93, 10.076, 11.616], [2.434, 0.303, 7.994], [0.277, 6.111, 11.432], [0.612, 2.986, 13.571], [3.1, 4.67, 11.37], [3.249, 4.355, 9.81], [5.025, 7.752, 8.519], [9.002, 6.321, 5.29], [6.065, 1.952, 10.188], [10.246, 2.674, 7.832], [8.512, 10.477, 10.688], [6.013, 2.256, 8.665], [9.798, 10.129, 11.644], [3.163, 4.462, 7.071], [9.73, 2.67, 9.474], [1.9, 5.79, 11.523], [10.363, 7.12, 12.566], [3.552, 1.296, 5.75], [1.809, 5.321, 6.769], [1.66, 9.108, 12.638], [9.44, 5.14, 6.318], [1.423, 5.681, 8.322], [2.34, 0.419, 6.384], [0.675, 4.15, 14.741], [8.935, 7.883, 5.65], [7.305, 10.165, 7.236], [1.503, 0.994, 12.266], [8.764, 3.95, 9.763], [4.047, 4.688, 8.463], [1.264, 8.144, 6.149], [5.156, 1.198, 7.768], [0.493, 4.634, 6.048], [5.996, 7.886, 9.779], [5.566, 0.788, 11.166], [8.882, 1.365, 9.944], [9.471, 5.82, 7.796], [0.996, 1.225, 5.978], [10.416, 8.448, 5.245], [7.469, 3.289, 11.989], [2.024, 6.709, 5.902], [6.22, 2.295, 5.64], [6.49, 9.203, 6.187], [7.465, 2.416, 7.956], [5.609, 8.139, 7.043], [10.387, 6.852, 10.049], [2.268, 9.375, 5.862], [2.617, 3.29, 12.03], [5.518, 10.246, 5.453], [3.793, 5.468, 23.442], [6.091, 4.568, 17.191], [6.277, 10.716, 21.675], [7.752, 3.717, 23.062], [9.347, 7.098, 19.449], [5.032, 9.138, 19.846], [1.824, 0.696, 18.722], [1.027, 3.714, 21.676], [3.795, 8.966, 23.439], [6.274, 3.718, 21.679], [8.999, 3.725, 21.474], [3.795, 1.967, 23.439], [6.938, 4.654, 14.251], [5.162, 5.468, 21.969], [3.752, 10.719, 21.482], [9.354, 4.0, 17.54], [-0.022, 5.301, 19.755], [1.027, 7.214, 21.678], [1.353, 1.962, 23.489], [9.047, 1.969, 23.428], [5.212, 7.635, 17.881], [-0.086, 5.464, 21.961], [10.035, 7.631, 14.938], [6.607, 8.968, 23.49], [1.352, 5.461, 23.491], [7.911, 5.574, 19.368], [2.83, 8.89, 18.388], [4.099, 3.049, 17.34], [8.715, 3.626, 19.399], [-0.083, 8.963, 21.959], [3.748, 7.219, 21.484], [5.037, 5.536, 19.623], [6.821, 8.976, 16.295], [4.494, 3.212, 14.594], [4.897, 1.631, 15.982], [8.162, 10.522, 18.385], [6.699, 6.312, 17.893], [-0.083, 1.963, 21.958], [6.608, 1.966, 23.489], [6.822, 2.298, 15.866], [9.838, 4.813, 11.85], [6.42, 9.558, 18.163], [10.058, 10.724, 18.97], [1.353, 8.965, 23.49], [-0.227, 8.914, 19.828], [6.276, 7.216, 21.68], [1.03, 10.714, 21.673], [7.758, 4.041, 15.976], [4.425, 8.567, 13.03], [4.682, 1.899, 19.891], [9.046, 5.469, 23.435], [5.179, 3.581, 18.9], [9.047, 8.965, 23.43], [7.753, 7.215, 23.063], [3.747, 3.722, 21.484], [9.0, 7.218, 21.474], [6.605, 5.466, 23.492], [2.498, 3.713, 23.068], [7.753, 10.715, 23.06], [5.164, 1.966, 21.968], [9.003, 10.717, 21.474], [2.499, 10.713, 23.065], [7.83, 7.991, 18.551], [0.673, 5.15, 17.806], [10.034, 2.068, 19.77], [3.738, 7.246, 19.11], [2.499, 7.213, 23.068], [5.165, 8.967, 21.967], [3.645, 10.736, 19.402], [7.854, 6.277, 16.285], [-0.177, 6.902, 17.663], [2.026, 10.129, 16.832], [8.606, 6.35, 13.777], [5.775, 3.501, 13.07], [3.617, 4.84, 15.854], [4.876, 10.832, 17.712], [1.299, 3.917, 16.267], [7.014, 2.862, 19.018], [2.598, 5.869, 18.046], [4.497, 6.709, 15.324], [6.963, 7.745, 13.6], [2.835, 1.042, 15.68], [9.613, 4.566, 14.906], [9.014, 8.461, 16.481], [2.396, 8.977, 15.294], [1.796, 5.282, 14.343], [1.472, 7.464, 14.045], [5.48, 8.369, 14.799], [5.083, 10.388, 14.925], [3.247, 10.396, 13.675], [7.543, 5.856, 11.555], [5.772, 7.195, 11.771], [0.032, 10.075, 17.061]]}, "notes_on_the_results": {"known_limit": "Where our DFT code holds a lanthanide's 4f shell in the core, it uses pslibrary's PAW files with an added f projector. That projector was set by agreement with VASP, so a repeat in VASP isn't wholly independent. "}, "run_times": ["melt and quench of 2 cells with the learned potential PET-MAD, 64 runs (165 atoms): 2,145 to 5,283 s each on 4 vCPUs (AMD EPYC, Intel Xeon).", "r²SCAN relaxation in our DFT code, 126 runs (165 atoms): 118 to 1,327 s each on 16 vCPUs (AMD EPYC, Intel Xeon).", "HSE06 single point in our DFT code, 4 runs (165 atoms): 868 to 1,175 s each on 16 vCPUs (AMD EPYC, Intel Xeon)."]}